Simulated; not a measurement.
{"formula": "Pr2Co2Al", "space_group": "C2/c", "property": "magnetic moments under pressure", "method": {"name": "r²SCAN, from cells of slightly less and more volume with the shape and atoms relaxed, at 0 K", "program": "our DFT code", "known_error": "In our tests of r²SCAN on three strongly magnetic metals, the net moment's fall with pressure was within 12% of the measured one in two of them, but three times too small in YFe₂, and in 29 crystals whose d ln m/d ln V was 1 or more, another meta-GGA found no magnetic order in half, and typically differed by a factor of two in the rest; none of those tests used our PAW files with 4f in the core."}, "notes": ["The remaining notes are on the crystal's structure and ground state.", "A real form can lie above another if it is made at high pressure or temperature. DFT can also misrank two forms, as r²SCAN puts rutile above anatase, and hcp Co above bcc.", "Pr is calculated as trivalent, with its 4f electrons held in the core, so their moment and levels are left out. Its PAW file is pslibrary's, regenerated with an added f projector that was set by agreement with VASP.", "r²SCAN puts the magnetic metals Cr, Fe and Co too low in energy beside many of their compounds, so one that has been made can seem unstable, most of all where that element is among its competing phases.", "r²SCAN can give a metal moments that are too large, or that the real one lacks, and can choose the wrong order."], "structure": {"cell": {"a": 9.459, "b": 5.789, "c": 7.761, "beta": 103}, "sites": [["Pr", "8f", 0.1469, 0.1398, 0.1472], ["Co", "8f", 0.1478, 0.355, 0.5059], ["Al", "4e", 0, 0.6162, 0.25]], "relaxed_in": "r²SCAN", "starting_structure": "a measured one from the Crystallography Open Database"}, "values": {"log_moment_slope_with_log_volume": 3.25, "hydrostatic_bulk_modulus_GPa": 64.4}, "ground_state": {"method": "r²SCAN", "program": "our DFT code", "energy_above_hull_meV_per_atom": 105, "magnetic_order_without_4f_moments": "antiferromagnetic"}, "notes_on_the_results": {"notes": ["With 2% less and more volume (steps of 0.02 in ln V), and the shape and atoms relaxed, in the same magnetic order, the pressure changes by +1.34 and −1.23 GPa, which is a bulk modulus of 64.4 GPa. Each 1% of volume changes a by 0.26%, b by 0.50% and c by 0.20%, and the angles too.", "The integral of the spin density's size, which is 0.71 μB per atom, changes by −6.74% when squeezed and by +6.24% when stretched, so d ln m/d ln V is 3.25.", "The remaining notes are on the crystal's structure and ground state.", "Another structure of this formula, a measured one (COD 8104101) in space group Immm, lies 6 meV per atom below the crystal."]}, "run_times": {"this_property": ["Our DFT code, r²SCAN relaxation in a fixed cell, 7 runs (20 atoms, 240 k-points, spin-polarised): from 86 s (2 steps) to 3.7 min (4 steps) on 16 vCPUs (Intel Xeon), summing to 16 min."]}}